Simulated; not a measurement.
{"formula": "FeNi6Zn5", "space_group": "Cmmm", "property": "electric field gradients and quadrupole couplings", "method": {"name": "r²SCAN", "program": "our DFT code", "known_error": "In our tests on 74 crystals, none a known magnet or with a U, 83 quadrupole couplings lay typically 10% from the measured ones, but small ones can be far off, and in four salts with nearly degenerate d orbitals Fe's Mössbauer splittings were mostly 1.6 to 3 times too large."}, "notes": ["The gradients are for atoms at rest. Vzz is the tensor's principal value of largest size. A coupling is the size of eQVzz/h, for the isotope's tabulated quadrupole moment Q (Stone, IAEA, INDC(NDS)-0833, 2021). A site's number counts its element's sites in the structure's order.", "The gradients are those of the magnetic state, whose order, uneven filling of the orbitals or slight distortion can give a site a gradient or an asymmetry that the structure's symmetry forbids. Where it makes a site's atoms differ, the largest is given. An NQR line leaves out the hyperfine field of that order, which would split it.", "The remaining notes are on the crystal's structure and ground state.", "r²SCAN puts the magnetic metals Cr, Fe and Co too low in energy beside many of their compounds, so one that has been made can seem unstable, most of all where that element is among its competing phases.", "r²SCAN can give a metal moments that are too large, or that the real one lacks, and can choose the wrong order."], "caution": "Some of these results are doubtful; see the notes after them.", "structure": {"cell": {"a": 3.79, "b": 11.356, "c": 6.434}, "sites": [["Fe", "2a", 0, 0, 0], ["Ni", "4l", 0, 0.5, 0.2445], ["Ni", "8n", 0, 0.1655, 0.2484], ["Zn", "2d", 0, 0, 0.5], ["Zn", "4i", 0, 0.3331, 0], ["Zn", "4j", 0, 0.334, 0.5]], "relaxed_in": "r²SCAN", "starting_structure": "a calculated one from the Alexandria database"}, "values": {"sites": {"Fe": {"Vzz_1e21_V_per_m2": -0.81, "asymmetry": 0.34}, "Ni1": {"Vzz_1e21_V_per_m2": 0.62, "asymmetry": 0.96, "isotope": "61Ni", "quadrupole_coupling_size_MHz": 2.41, "highest_NQR_line_MHz": 1.38}, "Ni2": {"Vzz_1e21_V_per_m2": 2.0, "asymmetry": 0.18, "isotope": "61Ni", "quadrupole_coupling_size_MHz": 7.83, "highest_NQR_line_MHz": 3.94}, "Zn1": {"Vzz_1e21_V_per_m2": -1.98, "asymmetry": 0.26, "Vzz_axis": "along c", "isotope": "67Zn", "quadrupole_coupling_size_MHz": 5.85, "highest_NQR_line_MHz": 1.73}, "Zn2": {"Vzz_1e21_V_per_m2": -0.73, "asymmetry": 0.03, "Vzz_axis": "along c", "isotope": "67Zn", "quadrupole_coupling_size_MHz": 2.14, "highest_NQR_line_MHz": 0.642}, "Zn3": {"Vzz_1e21_V_per_m2": -1.13, "asymmetry": 0.22, "Vzz_axis": "along c", "isotope": "67Zn", "quadrupole_coupling_size_MHz": 3.35, "highest_NQR_line_MHz": 0.995}}}, "ground_state": {"method": "r²SCAN", "program": "our DFT code", "energy_above_hull_meV_per_atom": 20, "magnetic_order": "antiferromagnetic"}, "notes_on_the_results": {"notes": ["The gradient at Ni1 and Ni2 is less sure than the known error says. In our repeats of gradients over 0.3 × 10²¹ V/m² that passed our other checks, our DFT code's and VASP's sizes differed by over a quarter at 17 of 48 sites of Ni and 12 of 44 of Ir, against 4% of all others.", "At Fe, Ni1 and Ni2, a coarser mesh of k-points may change the gradient by up to a quarter, or by 0.04 × 10²¹ V/m² where it is small.", "Where the asymmetry is near 1, Vzz's sign and axis say little.", "The remaining notes are on the crystal's structure and ground state.", "The crystal's relaxation moved far from the starting structure."]}, "run_times": {"this_property": ["Our DFT code, r²SCAN single point with electric field gradients, 2 runs (24 atoms, spin-polarised): 61 s (324 k-points) and 2.1 min (768 k-points) on 16 vCPUs (AMD EPYC)."]}}